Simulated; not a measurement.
{"formula": "ZnMoO4", "space_group": "P-1", "property": "large polarons", "method": {"name": "r²SCAN, by Fröhlich's model and Feynman's solution of it, from the band masses, the Born charges and the vibrations at Γ", "program": "dft", "known_error": "In our tests on six simple semiconductors and halides, the electrons' coupling lay within 20% of the value that follows from measurements in five (listed by Devreese, arXiv:cond-mat/0004497) and was half of it in CuCl (whose measured phonon we took from memory), and holes, edges of d or f bands and compounds of Pb, Bi or Po weren't tested."}, "notes": ["Masses are in electron masses, at the polar phonons' energy from each band edge, and α is the Fröhlich coupling. The model leaves out short-range forces, which can trap a carrier whatever its α.", "Here k is in the reciprocal vectors of the cell that is given.", "The remaining notes are on the crystal's structure and ground state.", "In a wide-gap oxide of Ti, V, Nb, Ta, Mo or W, the gap in r²SCAN is typically 0 to 15% below the measured edge of absorption, by our tests."], "structure": {"cell": {"a": 6.955, "b": 8.34, "c": 9.695, "alpha": 96.58, "beta": 107.02, "gamma": 101.71}, "sites": [["Zn", "2i", 0.0322, 0.1144, 0.2877], ["Zn", "2i", 0.2537, 0.6952, 0.9099], ["Zn", "2i", 0.4662, 0.3056, 0.512], ["Mo", "2i", 0.0226, 0.2964, 0.625], ["Mo", "2i", 0.3003, 0.3969, 0.1602], ["Mo", "2i", 0.4943, 0.0108, 0.2433], ["O", "2i", 0.0221, 0.123, 0.7141], ["O", "2i", 0.0487, 0.2681, 0.1432], ["O", "2i", 0.1425, 0.2723, 0.4837], ["O", "2i", 0.1523, 0.4805, 0.7531], ["O", "2i", 0.2347, 0.7005, 0.4612], ["O", "2i", 0.2546, 0.5619, 0.0725], ["O", "2i", 0.2643, 0.867, 0.7625], ["O", "2i", 0.3396, 0.9048, 0.0699], ["O", "2i", 0.3507, 0.1372, 0.3181], ["O", "2i", 0.441, 0.289, 0.0768], ["O", "2i", 0.4467, 0.4775, 0.3501], ["O", "2i", 0.4501, 0.135, 0.6465]], "relaxed_in": "r²SCAN", "starting_structure": "a measured one from the Crystallography Open Database"}, "values": {"electron_frohlich_coupling": 5.75, "electron_polaron_binding_meV": null, "electron_polaron_mass_m_e": null, "hole_frohlich_coupling": null, "hole_polaron_binding_meV": null, "hole_polaron_mass_m_e": null, "mean_longitudinal_polar_phonon_meV": 53}, "ground_state": {"method": "r²SCAN", "program": "dft", "energy_above_hull_meV_per_atom": 0, "magnetic_order": "none"}, "notes_on_the_results": {"notes": ["ε∞ is 3.55 and ε₀ is 8.52, and 1/ε∞ − 1/ε₀, as a mean over directions, is 0.164. The longitudinal polar modes that screen most lie between 23 and 122 meV. One mean stands for them only roughly.", "Electrons, at the zone-boundary point k = (0, 0, 0.5): the conductivity mass is 4.9, and α uses ⟨√m⟩² = 4.2. Summed over the polar modes, α is 5.75, and with a mean phonon of 52 meV the length √(ħ/2mω) is 4.2 Å. The polaron is bound by 334 meV, and its mass is 34. With the band's anisotropy, the coupling adds to the polaron's mass, to first order, as α = 6.41 would in a round band. By direction and band, the masses run from about 2.6 to 15 or more, so one mass stands for them only roughly. The polaron's binding and mass count as no value, since so strongly coupled a carrier may well trap itself and hop, which a large polaron's model doesn't describe.", "Holes, at a point near k = (−0.33, 0.47, 0.25): the conductivity mass is 13, and α uses ⟨√m⟩² = 10. Summed over the polar modes, α is 8.98, and with a mean phonon of 53 meV the length √(ħ/2mω) is 2.6 Å. The polaron is bound by 604 meV, and its mass is 880. By direction and band, the masses run from about 4.7 to 16 or more, so one mass stands for them only roughly. The polaron's binding and mass are unsure, since so strongly coupled a carrier may well trap itself and hop, which a large polaron's model doesn't describe. Many carriers would lie further from the edge than the band was followed, so the conductivity mass and the polaron's mass are rough. None of these numbers for the holes counts as a value, since in r²SCAN another valley at a point near k = (−0.46, 0.12, 0.61), or a flat stretch of the band, lies within 0.05 eV of their edge, and the model leaves that out.", "Each band within 0.12 eV of an edge is calculated out to 0.4 Å⁻¹ from it, and interpolated smoothly between the calculated directions. The conductivity mass is from the carriers' mean squared speed in those bands, by Boltzmann's weights. Their kT is set to two fifths of the phonons' energy, so that a parabolic band's current would be carried at that energy.", "For the coupling and the range of masses, a band is taken as a parabola in each direction, which understates α and the polaron's mass where it flattens further out. Where it doesn't reach the phonons' energy, the parabola is fitted where it comes nearest to that, and is rough. In the coupling, a split-off band counts by its Boltzmann factor at 300 K, or is left out if it's over 0.04 eV away and flat in some direction. A polaron's mass is the conductivity mass times the factor that Feynman's whole solution gives for the ellipsoid that best fits its band."]}, "run_times": {"this_property": ["r²SCAN DFPT Γ-point phonons, permittivity and Born charges with their ground state (36 atoms, 24 k-points): 7.4 min on one H100 GPU.", "r²SCAN single point with band energies, 6 runs (36 atoms, 24 k-points): from 7 s (bands at 1 k-point) to 70 s (bands at 197 k-points) on 16 vCPUs (AMD EPYC), summing to 3.7 min.", "Together these used 59 vCPU-minutes and 7.4 min of an H100."]}}